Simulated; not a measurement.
{"formula": "ZnFeIrO6", "space_group": "P-31c", "property": "lattice thermal conductivity", "of": {"temperature_K": 600}, "method": {"name": "the phonons' Boltzmann equation with three-phonon, four-phonon and isotope scattering but none by spins, and wave-like tunnelling between branches, on forces from r²SCAN+U", "program": "The DFT code, phono3py 4.13 and FourPhonon 1.3, with our own scripts for the force constants", "known_error": "Our test against measurement left out runs that failed such a check."}, "notes": ["The crystal is taken as perfectly ordered, and any mixing of its elements on one kind of site, as in a solid solution, would usually lower the conductivity, and greatly if their masses differ widely.", "Wavevectors q are in the reciprocal axes of the conventional cell.", "The values leave out spin–orbit coupling.", "The remaining notes are on the crystal's structure and ground state.", "The magnetic orders were compared without spin–orbit coupling, which is strong on Ir, and can change which is lowest.", "r²SCAN+U can choose the wrong magnetic order, or give one to a crystal that really has none."], "caution": "Some of these results are doubtful; see the notes after them.", "values": {"conductivity_W_per_m_K": null}, "structure": {"cell": {"a": 5.008, "c": 8.799}, "sites": [["Zn", "2b", 0, 0, 0], ["Fe", "2c", "1/3", "2/3", 0.25], ["Ir", "2d", "2/3", "1/3", 0.25], ["O", "12i", 0.0035, 0.3527, 0.6318]], "relaxed_in": "r²SCAN+U (U = 2.5 eV on Fe)", "starting_structure": "a calculated one from the Alexandria database"}, "ground_state": {"method": "r²SCAN+U", "program": "dft", "energy_above_hull_meV_per_atom": 120, "magnetic_order": "antiferromagnetic", "kind_of_order_is_decided_in_this_method": false}, "notes_on_the_results": {"notes": ["The conductivity isn't settled, since the fitted force constants miss the cubic forces by 30.4%, where the limit is 25%. That is a failure of the fit, which in a magnet or a metal can come of the electrons changing their state as the atoms move.", "Its phonons' widths are on average 8.4% of their frequencies, where we trust this perturbation theory only up to 8%. The solution itself came to 1.69 W/(m K), as a mean over directions. That and the figures below may be far off, and count as no values. In our tests, crystals that were too anharmonic mostly came out at 0.4 to 0.9 times their measured conductivities, but CuI at 4 times. The force constants were fitted to the forces in 40 randomly displaced supercells, without the long-range forces of Born charges, for which the crystal's gap in r²SCAN+U is too narrow.", "By direction, the solution came to 1.88 W/(m K) in the plane of a and b, and 1.31 along c.", "The forces are those of the antiferromagnetic state that was calculated, at 0 K. Its spins or orbitals then have less symmetry than the crystal, so the fit averages the force constants over their domains, and misses the harmonic forces by 7.8%. Heat that the spins carry is left out, and so is their scattering of phonons. That scattering would lower the lattice's part, above all where the spins are disordered. In our test at 300 K, MnF₂, MnO and MnTe, and NiO and Fe₂O₃ with a U, came out at 0.7 to 1.4 times their measured conductivities, but Cr₂O₃ at 3.4 times.", "The heat capacity is 3.64 MJ/(m³ K). In displacements as large as classical thermal motion's, the cubic forces are 24% of the harmonic ones. The strongest bonds set that figure, which says little of a loosely held atom. Over all the modes, most of which carry little heat, the phonons' widths are on average 8.4% of their frequencies. Four-phonon collisions make 15% of the scattering of those that carry the heat.", "Half of the heat is carried by phonons below 67 cm⁻¹, and nine tenths below 362, in a spectrum that reaches 687. Half is carried by free paths of over 5.2 nm, in modes that hold 1.0% of the heat capacity. Half is carried by phonons that are faster than 2.5 km/s, and half by those that live longer than 1.8 ps. These medians follow whichever modes still carry the heat, so more scattering can raise them.", "By frequency, in steps of 100 cm⁻¹ from zero, the shares of the heat are 72, 9, 6, 5, 2 and 3%, with 2% above 600. By branch, counted from the lowest at each wavevector, the first 6 carry 9, 22, 24, 10, 10 and 2%, and the other 48 together 23%.", "These are the 8 modes with the largest shares of the heat on this mesh of 405 wavevectors, each with its number of equivalent wavevectors, its frequency, speed and lifetime, and their joint share: branch 3 at q = (1/9, 0, 0), ×6, 49 cm⁻¹, 5.6 km/s, 4.9 ps, 8.4%; branch 2 at q = (1/9, 0, 1/5), ×12, 32 cm⁻¹, 2.7 km/s, 7.9 ps, 5.5%; branch 3 at q = (1/9, 0, 1/5), ×12, 57 cm⁻¹, 4.8 km/s, 2.5 ps, 5.4%; branch 3 at q = (0, 0, 1/5), ×2, 36 cm⁻¹, 4.6 km/s, 13 ps, 5.1%; branch 2 at q = (1/9, 0, 2/5), ×12, 47 cm⁻¹, 2.7 km/s, 5.0 ps, 2.6%; branch 2 at q = (1/9, 0, 0), ×6, 21 cm⁻¹, 2.5 km/s, 5.3 ps, 1.9%; branch 5 at q = (2/9, 0, 1/5), ×12, 98 cm⁻¹, 4.4 km/s, 1.3 ps, 1.8%; branch 4 at q = (1/9, 1/9, 0), ×6, 83 cm⁻¹, 4.3 km/s, 2.2 ps, 1.7%. The modes nearest Γ also stand for the longer waves that the mesh misses, so their shares, and those of the lowest frequencies, depend on the mesh.", "It would be 11% higher without four-phonon scattering, the same with one isotope of each element, and the same by relaxation times, which treat every collision as resisting the flow. Tunnelling between modes gives 37% of it, or 0.62 W/(m K), which is left out of the shares of the heat above. Our own correction for the longest sound waves, which phono3py's mesh samples poorly, gives 8% of the conductivity. In grains of 100 nm, whose walls scatter every phonon, it is 1.58 W/(m K), or 93% as much. That includes 0.62 W/(m K) of tunnelling, which was calculated again with the walls' scattering added to the modes' widths. Of the heat in those grains, tunnelling aside, half is carried below 74 cm⁻¹ and nine tenths below 372, and the lowest three branches carry 51%. With tunnelling, the conductivity within such a grain is 1.78 W/(m K) along a, 1.78 along b and 1.18 along c. Tunnelling isn't calculated again for the mean values without four-phonon scattering and with one isotope of each element, but is held at 0.62 W/(m K).", "By the fitted force constants, the lowest optical mode at Γ is 69 cm⁻¹, moving the atoms mostly perpendicular to c, with 59% of its kinetic energy on Ir, 23% on O and 18% on Fe; and the lowest mode of the waves that double the cell, at A, is 43 cm⁻¹, moving the atoms mostly perpendicular to c, with 51% of its kinetic energy on Ir, 22% on O, 15% on Fe and 12% on Zn. A mode can be low because its atoms are heavy, so these shares needn't show which atom is held most loosely.", "At 600 K its phonons are strongly damped. Heat then also shifts their frequencies, which is left out, and can change the value by a third or more.", "A separate calculation of its harmonic spectrum, by frozen waves, found no imaginary mode at its own wavevectors.", "The remaining notes are on the crystal's structure and ground state.", "The magnetic order is undecided, since the states that were compared may fill their orbitals differently.", "In its magnetic order, a distortion strains the crystal by up to 1.7% and shifts atoms by up to 0.08 Å, which is averaged out in the structure that is given.", "The ground state's band edges weren't searched for again with spin–orbit coupling, so its gap with that may be too wide.", "The crystal has moments on Ir, which has no U, and in our tests on such compounds so narrow a gap in r²SCAN+U was typically a seventh of HSE06's."]}, "run_times": {"this_property": ["Drawing of randomly displaced supercells: 4 s on 4 vCPUs (AMD EPYC).", "r²SCAN+U single point, 44 runs (spin-polarised): from 2.3 min (108 atoms, 18 k-points) to 17 min (180 atoms, 32 k-points) on 16 vCPUs, summing to 4.0 h.", "phono3py and FourPhonon, phonon Boltzmann transport with three-phonon scattering and randomly sampled four-phonon processes, after a fit of force constants to given forces (18 atoms, 405 three-phonon q-points): 4.6 min on 16 vCPUs (AMD EPYC).", "Together these used 65 vCPU-hours."]}}